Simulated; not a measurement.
{"film": "amorphous Si₃N₄", "guest": "Na", "method": "Plane-wave PAW DFT in our DFT code, at Γ, in fixed periodic cells with one added atom of the guest. Many starts were proposed by a learned potential, and r²SCAN found every structure here, with a cutoff of 330 eV, coarse grids and a held total spin. Energies are single points at those structures, with a free spin and the program's search for lower electronic states, in r²SCAN, r²SCAN+rVV10 and PBEsol at 570 eV, and in HSE06 and DD-PBE0 at 510 eV. (The cutoffs are smooth, and the program's warnings quote their upper ends, 10% higher.) Another method may prefer another site, spin or path than r²SCAN's. DD-PBE0 is PBE0 with 1/ε∞ of exact exchange, here 0.24. A full shell with a wide gap was tested for a magnetic state only in r²SCAN. There is no spin–orbit coupling, and no thermal or zero-point term. A cell's highest filled and lowest empty Kohn–Sham levels are given where they lie at the guest, shifted for its images, which can put them outside the gap.", "cells": "The film is modelled by 6 periodic cells, with no surface, which were chosen from 32 for a low energy, a wide gap and few dangling bonds. First learned NEP potentials quenched them from the melt at a median rate of about 20 K/ps and a chosen density, with springs against gas molecules, and the learned PET-MAD-S 1.6 annealed those. r²SCAN, in an earlier build of our DFT code, then aged each by keeping whichever of over 100 local disturbances lowered it, and r²SCAN+rVV10 relaxed it to zero stress. This record uses 4 of them.", "check_against_measurements": "We found no measured energy of solution or charge level to check these against. Ten ions' bonds in silica, two silicate glasses and As₂Se₃ were a mean of 3.7% from those in X-ray absorption, and mostly too long, which missed our mark of 3%. The measured ions have compensating charges nearby, which these lack, and six are in a glass of another composition.", "known_errors": "Cells scatter by a median 0.14 eV, and in 10 trials another seed's first search moved the stablest energy by a mean of 0.15 eV (each about 6% of a typical one), and at worst by 0.65 eV. In cells four times as large, 9 energies at charge +1 moved by a mean of 0.02 eV (about 1%), 16 at +2 by 0.10 eV (2%), and 10 at higher charges by 0.25 eV (5%), and at worst by 0.53 eV. About a tenth of charged sites have a potential that is centred away from the guest, and can be further off. VASP's r²SCAN, at the same structures, differed from 21 energies of solution by a mean of 0.04 eV (1.5%). A search twice as hard found a site over 0.1 eV lower for 16 of 81 charges, and ended that much higher for 3. Real films have rarer and deeper sites, and other defects, than a few small cells do, and their density may differ.", "film_alone": {"atoms_in_a_cell": {"N": 64, "Si": 48}, "density_g_per_cm3": 3.08, "r²SCAN_permittivity_at_Γ_as_a_median_of_three_cells": {"static": 8.44, "optical": 4.11}, "gap_at_Γ_eV": {"r²SCAN": 3.44, "r²SCAN+rVV10": 3.4, "PBEsol": 2.91, "HSE06": 4.31, "DD-PBE0": 4.98}, "flaws_summed_over_these_cells": {"N with 4 bonds": 14, "N with 2 bonds": 8, "Si with 5 bonds": 6}}, "definitions": "An energy of solution is that of moving one atom from its own crystal (bcc Na, relaxed in each semilocal method on a dense mesh), or from the vacuum, to the lowest site found in a cell. Any electrons go to or from the middle of that method's gap. A real contact sets another Fermi level, and each eV higher adds the charge × 1 eV, so a negative energy needn't mean that the metal dissolves. A charge is the whole cell's, and needn't be the guest's oxidation state. Its images are corrected by Kumagai and Oba's scheme. Charges from 0 to +1 were tried. A learned potential relaxed over 100 starts in a cell, in its voids and its bonds, and at each charge r²SCAN relaxed the lowest few and some others. The guest replaces no atom, so a slow reaction with the film could end lower. A charge has values only if r²SCAN leaves no loose electron, hole or spin in the film in at least half of the cells, though the film's own bonds may take up or give a pair of electrons. A level under 0 or over the gap lies in a band. Two of the film's atoms count as bonded up to 0.33 Å over their covalent radii's sum, unless both are Si, Ge, B or P and they share two or more N, O or C neighbours. A bond is listed as broken or made only if their distance also changes by over 0.5 Å, and a metal's contacts with metals, Si or Ge aren't listed.", "stablest_charge_at_mid-gap": {"r²SCAN": "+1", "r²SCAN+rVV10": "+1", "PBEsol": "+1", "HSE06": "+1", "DD-PBE0": "+1"}, "its_mean_energy_of_solution_eV": {"from_its_crystal": {"r²SCAN": -0.93, "r²SCAN+rVV10": -1.06, "PBEsol": -0.87}, "from_the_free_atom": {"r²SCAN": -2.0, "r²SCAN+rVV10": -2.19, "PBEsol": -2.02, "HSE06": -1.99, "DD-PBE0": -2.0}}, "references'_moments_μB": {"the_free_atom": 1.0}, "methods_agree_on": {"the_sign_from_its_crystal": true, "the_sign_from_the_free_atom": true}, "by_charge": {"+1": {"mean_from_its_crystal_eV": {"r²SCAN": -0.93, "r²SCAN+rVV10": -1.06, "PBEsol": -0.87}, "mean_from_the_free_atom_eV": {"r²SCAN": -2.0, "r²SCAN+rVV10": -2.19, "PBEsol": -2.02, "HSE06": -1.99, "DD-PBE0": -2.0}, "r²SCAN_lowest_sites": {"cell 1": {"from_its_crystal_eV": -0.96, "charge_correction_in_that_eV": 0.15, "film's_bonds_changed": {"broken": {"Si–N": 2}, "made": {"Si–N": 2}}, "neighbours_Å": "N 2.48, N 2.53, N 2.60, N 2.86, N 2.94, N 2.96", "guest's_Bader_charge_e": 0.89, "cell's_moment_μB": 0, "atoms_within_3.6_Å_of_the_guest_xyz": "N 1.76 1.49 -0.93; N -1.30 1.85 -1.14; N 0.60 2.00 1.55; N 2.31 -1.55 0.66; N -1.47 -2.39 -0.89; N -0.09 0.46 -2.92; N 0.94 -0.41 2.85; N -0.07 -2.60 1.65; Si 1.41 2.78 0.21; Si 1.47 1.05 -2.60; Si -2.78 1.02 -1.22; Si 1.42 -1.91 2.15; Si 1.67 1.14 2.68; Si -0.34 -3.35 0.13; N -3.38 -0.40 -0.45; Si -0.95 2.38 2.42; Si -2.92 -2.01 0.03"}, "cell 2": {"from_its_crystal_eV": -0.44, "charge_correction_in_that_eV": 0.22, "film's_bonds_changed": "none", "neighbours_Å": "N 2.28, N 2.42, N 2.50, N 2.62, N 2.67, Si 2.82, N 2.90", "guest's_Bader_charge_e": 0.86, "cell's_moment_μB": 0, "atoms_within_3.6_Å_of_the_guest_xyz": "N -1.70 0.35 1.49; N 0.24 1.23 -2.07; N -1.09 -1.54 -1.64; N 2.46 0.14 -0.90; N 1.39 2.27 0.28; Si 2.58 1.02 0.51; Si 0.50 -2.18 -1.82; Si 1.64 0.33 -2.35; N 1.78 -2.20 -0.63; Si -1.53 -1.23 2.23; Si 0.61 2.73 -1.22; N 2.38 0.05 2.00; N 0.04 -1.19 2.89; Si -3.08 0.42 0.43; N -1.65 -2.49 1.03; N 0.39 1.71 2.71; Si -2.30 -2.29 -0.59; Si 1.06 0.20 3.13; Si -1.35 1.75 2.57; N -0.97 3.23 -0.77; N 1.17 -1.19 -3.08; N -3.12 1.47 -0.86"}, "cell 3": {"from_its_crystal_eV": -1.09, "charge_correction_in_that_eV": 0.22, "film's_bonds_changed": "none", "neighbours_Å": "N 2.33, N 2.39, N 2.52, N 2.61, Si 3.33", "guest's_Bader_charge_e": 0.87, "cell's_moment_μB": 0, "highest_filled_level": {"over_the_film's_valence_edge_eV": -0.63, "share_on_the_guest": 0.01}, "atoms_within_3.6_Å_of_the_guest_xyz": "N 1.37 -1.48 1.17; N -0.70 -0.38 -2.26; N -0.85 -0.21 2.37; N -2.28 -1.25 -0.22; Si 0.10 -1.68 2.19; Si 0.47 0.78 -2.78; N 1.79 1.40 -2.02; Si 0.07 1.27 2.90; N 0.74 3.22 0.09; N 1.71 1.66 2.32; Si 2.14 2.43 0.80; Si -0.21 -2.05 -2.63; Si -1.82 -2.79 -0.30; N 3.12 1.18 0.08; N 1.39 -2.22 -2.17; Si -3.42 -0.10 -0.38; N -3.16 0.90 1.04; N -0.73 -3.15 1.27; N -0.95 2.52 2.34; Si -2.64 0.00 2.42"}, "cell 4": {"from_its_crystal_eV": -1.22, "charge_correction_in_that_eV": 0.18, "film's_bonds_changed": {"broken": {"Si–N": 1}, "made": {"Si–N": 1}}, "neighbours_Å": "N 2.19, N 2.36, N 2.52, N 2.60, N 2.66", "guest's_Bader_charge_e": 0.87, "cell's_moment_μB": 0, "atoms_within_3.6_Å_of_the_guest_xyz": "N 0.30 -1.15 1.84; N 0.50 1.28 -1.92; N 2.09 1.38 0.26; N -1.12 1.78 1.52; N 1.42 -2.19 -0.49; Si 0.72 -2.53 1.06; Si 1.31 2.47 -0.85; Si -2.46 1.90 0.43; Si 1.51 0.13 -2.81; N -1.90 2.40 -1.07; Si -1.00 1.97 -2.51; Si 1.19 -0.58 3.11; N -3.34 0.42 0.35; Si 0.69 -2.70 -1.97; Si -1.41 0.91 3.02; N 0.89 -1.48 -3.13; Si 2.49 1.82 1.83"}}}}, "charges_with_no_value": {"0": "In r²SCAN much of the spin lies in the film, away from the guest, in most or all of the cells."}, "doubts": ["Some of these results are doubtful; see the notes after them."], "notes_on_the_results": {"doubts": ["At charge +1 in cell 1, the guest binds to or undoes a flaw of the cell's own (N with 2 bonds, N with 4 bonds), which may hold some of the charge, and may be rarer in a real film.", "At charge +1 in cell 3, the guest binds to or undoes a flaw of the cell's own (N with 2 bonds), which may hold some of the charge, and may be rarer in a real film.", "At charge +1 in cell 4, the guest binds to or undoes a flaw of the cell's own (N with 2 bonds), which may hold some of the charge, and may be rarer in a real film."]}, "run_times": ["the guest's starting places, by geometry alone, 4 runs: 9 to 10 s each on 4 vCPUs (AMD EPYC).", "relaxations with a learned potential, and not DFT, 16 runs (113 atoms): 7 to 28 s each on one shared H100.", "relaxations at each charge, in r²SCAN at the searches' cutoff, in our DFT code, 4 runs (113 atoms): 295 to 554 s each on 8 vCPUs (AMD EPYC, Intel Xeon).", "single points in r²SCAN, then r²SCAN+rVV10, then PBEsol, with the search for lower states, in our DFT code, 8 runs (112 to 113 atoms): 47 to 91 s each on 8 vCPUs (AMD EPYC, Intel Xeon).", "single points in HSE06, then DD-PBE0, with the search for lower states, in our DFT code, 8 runs (112 to 113 atoms): 12 to 22 s each on one H200.", "relaxations of the film with the guest taken out, in r²SCAN at the searches' cutoff, in our DFT code, 4 runs (112 atoms): 27 to 68 s each on 4 vCPUs (AMD EPYC, Intel Xeon).", "single points in r²SCAN, with the search for lower states, in our DFT code, 2 runs (112 atoms): 29 to 45 s each on 8 vCPUs (AMD EPYC).", "the free atom in r²SCAN, in our DFT code (1 atoms): 24 s on 8 vCPUs (AMD EPYC).", "the free atom in r²SCAN+rVV10, in our DFT code (1 atoms): 30 s on 8 vCPUs (AMD EPYC).", "the free atom in PBEsol, in our DFT code (1 atoms): 10 s on 8 vCPUs (AMD EPYC).", "the free atom in HSE06, in our DFT code (1 atoms): 23 s on 8 vCPUs (AMD EPYC).", "the free atom in DD-PBE0, in our DFT code (1 atoms): 26 s on 8 vCPUs (AMD EPYC).", "the guest's own crystal, relaxed in r²SCAN, in our DFT code (1 atoms): 10 s on 8 vCPUs (AMD EPYC).", "the guest's own crystal, relaxed in r²SCAN+rVV10, in our DFT code (1 atoms): 10 s on 8 vCPUs (AMD EPYC).", "the guest's own crystal, relaxed in PBEsol, in our DFT code (1 atoms): 8 s on 8 vCPUs (AMD EPYC)."]}